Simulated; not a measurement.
{"formula": "Ti2TaW2Mo4", "space_group": "C2/m", "property": "optical response and colour of a metal", "method": {"name": "r²SCAN", "program": "dft", "known_error": "In our tests on 21 metals, its reflectance near 633 nm missed the measured one by 4 percentage points in the median, but by 19 to 28 in copper, TiN and AuAl₂, and in an earlier test by 38 in VN."}, "notes": ["The spectrum is that of independent particles, without local fields or spin–orbit coupling. The free electrons' damping isn't calculated, but taken as 0.1 eV. The transitions between bands are smeared by 0.1 eV, and their lifetimes, which would smooth peaks and dips, are left out.", "A reflectance is a flat surface's at normal incidence, and the colour is that of its mirror reflection in daylight. They and ε are means over polarisations. The film is free-standing and has that mean ε, and the sunlight is AM1.5G. The sphere is far smaller than the wavelength, and a value for a range is a mean over photon energy.", "The lowest plasmon is taken as the first energy at which ε₁ rises through zero with an ε₂ under 2, or under 5 if that zero is sharp. The strongest peak of energy loss can lie far higher. Over 8 eV ε₁ often grazes zero, so the plasmon can be many eV wide, and another zero could have counted. Its energy hasn't been tested against measurement."], "structure": {"cell": {"a": 13.476, "b": 3.162, "c": 7.105, "beta": 108.34}, "sites": [["Ti", "4i", 0.1082, 0, 0.6633], ["Ta", "2a", 0, 0, 0], ["W", "4i", 0.3277, 0, 0.9949], ["Mo", "4i", 0.2193, 0, 0.3348], ["Mo", "4i", 0.4411, 0, 0.6671]], "relaxed_in": "r²SCAN", "starting_structure": "a calculated one from the Alexandria database"}, "values": {"unscreened_plasma_energy_of_free_electrons_eV": 5.85, "least_unscreened_plasma_energy_over_polarisations_eV": 4.97, "polarisation_of_plasmon_and_onset": "in the direction in which the crystal conducts best", "lowest_plasmon_eV": 11.02, "interband_onset_eV": null, "reflectance_percent": {"450 nm": 56, "550 nm": 57, "633 nm": 59, "650 nm": 59}, "permittivity_at_633_nm": {"ε1": -0.46, "ε2": 27}, "interband_ε2": {"0.5 eV": 76, "0.75 eV": 49, "1 eV": 40, "1.25 eV": 36, "1.5 eV": 31, "2 eV": 26, "3 eV": 22, "5 eV": 20}, "plasmonic_quality_−ε1/ε2_at_633_nm": 0.02, "colour_CIELAB": {"L*": 80, "a*": 1, "b*": 1, "C*": 2}, "sunlight_absorbed_by_an_opaque_piece_percent": 36, "daylight_through_a_10_nm_film_percent": 17, "width_of_hyperbolic_range_eV": 0.0, "absorption_of_a_small_sphere_in_water_um2_per_um3": {"400 to 700 nm": 11, "700 to 1350 nm": 4.1}, "mean_interband_ε2_from_800_to_2500_nm": 43}, "ground_state": {"method": "r²SCAN", "program": "dft", "energy_above_hull_meV_per_atom": 32, "magnetic_order": "none"}, "notes_on_the_results": {"notes": ["The free electrons' plasma energy is 5.85 eV (6.5 along b, 6.0 at 4° from c and 5.0 nearly perpendicular to the bc plane). The plasmon is given for light polarised in the direction in which the crystal conducts best. That polarisation's ε₁ first rises through zero at 1.88 eV, but with an ε₂ of 28 that is too damped to count as a plasmon. The lowest zero that is sharp, or has little loss, is the plasmon at 11.02 eV.", "For light polarised in the direction in which the crystal conducts best, the ε₂ of the transitions between bands is already over 1 at 0.3 eV, the lowest energy that is looked at, so no onset is given. A clear window, in which it stays under 1 just above the plasmon, is looked for only where the plasmon lies under 5 eV.", "At 633 nm, by axis, ε is −2.4 + 26i nearly perpendicular to the bc plane, 0.27 + 28i along b and 0.77 + 27i at 3° from c.", "The absorption of a small sphere of it in water has no strong, clear peak between 0.5 and 5 eV, but rises to 25 μm² per μm³ by 5 eV. The sphere's plasmon needs ε₁ near −3.5 and a small ε₂.", "From 1.83 eV to 3.27 eV, ε₁ is negative for one polarisation and positive for another, and that is the widest of several such stretches. But to count as hyperbolic it has to be larger in size than ε₂ in both, and no such range is 0.05 eV wide. Within that stretch it comes nearest at 2.94 eV, where ε is −0.70 + 22i at 35° from c and 0.70 + 22i at 53° from a."]}, "run_times": {"this_property": ["r²SCAN single point with independent-particle optics (9 atoms, 450 k-points, 152 bands, k·p interpolation between the k-points): 3.6 min on 4 vCPUs (AMD EPYC)."]}}